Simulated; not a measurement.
{"formula": "Hg2CdSe3", "space_group": "Cc", "property": "surface energy and work function", "of": {"face": "(1 1 0)", "terminations": ["Hg, with Se at 0.28 Å and Cd at 1.03 Å beneath it as cut", "Se, with Hg at 0.27 Å, Se at 1.06 Å, Hg at 1.30 Å, Se at 2.10 Å, Hg at 2.35 Å, Se at 3.12 Å and Cd at 3.38 Å beneath it as cut"]}, "method": {"name": "r²SCAN+rVV10 on a slab", "program": "dft", "known_error": "In our r²SCAN tests, work functions were 0.2 eV too low on average and up to 0.7 (37 faces of 16 crystals), and five elements' mean surface energies within 21% of measurement; compounds' are untested."}, "notes": ["The surface stress is rough: in our test on one face of a metal, it went from 0.8 to 1.9 N/m with the mesh and the thickness.", "The cut breaks 7.2 Hg–Se (2.66 Å) and 1.8 Cd–Se (2.64 Å) bonds per nm², for the two new faces together.", "The slab's two sides differ, so its energy and stress are their means, and any pair of numbers is in the order of the terminations.", "The slab is bare and stoichiometric. A learned potential (PET-OMat) chose its cut and starting positions, from which r²SCAN+rVV10 relaxed it, with its middle held. A reconstruction may have been missed, and no other thickness was tried.", "The values leave out spin–orbit coupling."], "caution": "Some of these results are doubtful; see the notes after them.", "values": {"mean_surface_energy_J_per_m2": 0.44, "work_function_eV": null, "mean_tensile_surface_stress_averaged_over_directions_N_per_m": 0.0, "outer_atoms_move_out_from_slab_middle_A": [{"Hg": -1.11}, {"Se": 0.11}]}, "structure": {"cell": {"a": 7.507, "b": 13.003, "c": 7.514, "beta": 109.53}, "sites": [["Hg", "4a", 0.001, 0.0832, 0.0008], ["Hg", "4a", 0, 0.2505, 0.5], ["Cd", "4a", 0.5001, 0.0833, 0.4993], ["Se", "4a", 0.3737, 0.4163, 0.1246], ["Se", "4a", 0.377, 0.082, 0.1266], ["Se", "4a", 0.3762, 0.249, 0.6243]], "relaxed_in": "r²SCAN+rVV10", "starting_structure": "a calculated one from the Alexandria database", "slab": {"atoms": 24, "thickness_A": 12.4, "surface_cell": {"a": 7.51, "b": 7.51, "gamma": 80.4}}}, "ground_state": {"method": "r²SCAN+rVV10", "program": "dft", "energy_above_hull_meV_per_atom": 20, "magnetic_order": "none"}, "notes_on_the_results": {"notes": ["The crystal has next to no gap, but the slab has one of 0.47 eV, and its Fermi level is taken at the middle of that. So its levels are unreliable, and aren't given as values.", "Relaxing moves Hg atoms by up to 1.3 Å, so the values are of a face that has rearranged, and may no longer end as it was cut.", "Another cut of this face gives 0.43 J/m², as the mean of its two sides.", "The remaining notes are on the crystal's structure and ground state.", "The ground state's bands, in r²SCAN+rVV10, touch or overlap only slightly, and that functional can close a real gap."]}, "run_times": {"this_property": ["The learned potential PET-OMat, first guess at the structure, which DFT may not use (12 atoms): 13 s on 4 vCPUs (Intel Xeon).", "The learned potential PET-OMat, screening and relaxations of candidate slabs, 3 runs (at most 112 atoms): from 52 s (1 face) to 4.6 min (15 faces) on 16 vCPUs, summing to 7.9 min.", "r²SCAN+rVV10 relaxation in a fixed cell, 2 runs (24 atoms, 25 k-points, cell with vacuum): 56 s (5 steps) and 85 s (8 steps) on 16 vCPUs (AMD EPYC).", "r²SCAN+rVV10 relaxation in a fixed cell, 2 runs (24 atoms, 25 k-points, cell with vacuum, 7 steps): 7 s each on one H100 GPU.", "r²SCAN+rVV10 single point, 2 runs: 6 s (24 atoms, 64 k-points, cell with vacuum) and 6 s (12 atoms, 704 k-points) on one H100 GPU.", "r²SCAN+rVV10 single point, 2 runs: 6.7 min (24 atoms, 64 k-points, cell with vacuum) and 7.6 min (12 atoms, 640 k-points) on 4 vCPUs (Intel Xeon).", "r²SCAN+rVV10 single point, 2 runs (24 atoms, 64 k-points, cell with vacuum): 83 s each on 16 vCPUs (AMD EPYC).", "r²SCAN+rVV10 single point with band energies (24 atoms, 64 k-points, bands at 20 k-points, cell with vacuum): 3.0 min on 16 vCPUs (Intel Xeon).", "r²SCAN+rVV10 single point with band energies, 2 runs (24 atoms, 64 k-points, bands at 20 k-points, cell with vacuum): 1.8 to 2.1 min each on 16 vCPUs (AMD EPYC).", "r²SCAN+rVV10 relaxation in a fixed cell, 2 runs (48 atoms, 15 k-points, cell with vacuum): 3.2 min (7 steps) and 8.2 min (15 steps) on 16 vCPUs (AMD EPYC).", "r²SCAN+rVV10 single point, 3 runs: from 2.5 min (48 atoms, 40 k-points, cell with vacuum) to 4.1 min (24 atoms, 400 k-points) on 16 vCPUs (AMD EPYC), summing to 9.8 min.", "Together these used 12 vCPU-hours and 27 s of an H100.", "These runs were for 6 cuts of its faces together."]}}